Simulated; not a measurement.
{"property": "hyperfine couplings of a paramagnetic defect, as ESR and ENDOR would see them", "host": "4H-SiC", "formula": "SiC", "defect": "an interstitial C next to an interstitial O", "symbol": "C_i–O_i", "charge": 1, "spin_S": "1/2", "method": "Every coupling is calculated by DFT, and not measured, in the plane-wave PAW program VASP 6.6.1 (a patched build), with the tensors as in Szász, Hornos, Marsman and Gali (Phys. Rev. B 88, 075202). Each is under its method's name: the screened hybrid HSE06; DD-PBE0, an unscreened hybrid with a share of 1/ε∞ = 0.151 of exact exchange (with ε∞ from r²SCAN in our DFT code); the meta-GGA r²SCAN; or the GGA PBEsol. With less exact exchange a trapped carrier tends to spread further. The cell has 160 sites, on r²SCAN's lattice from our DFT code, with the Γ point alone, a cutoff of 400 eV and the PAW files C, O and Si_GW. The starting structure and the spin came from an earlier search over sites, shapes and spins, in r²SCAN and HSE06 in our DFT code. HSE06 relaxed it at that spin, aiming at forces under 0.05 eV/Å. Each method was then made self-consistent at that one structure and spin, from HSE06's orbitals. To show the one k-point's error, which is probably smaller in the hybrids, PBEsol was also run on a 2×2×2 Monkhorst–Pack mesh. The contact term includes VASP's perturbative term for the core's polarisation at C and O, which VASP finds with a GGA's potential in every method. It leaves out the frozen core's polarisation at Si. The calculation is scalar-relativistic, with no spin–orbit coupling, and so has no g shift and no orbital term. It has no vibrations either. Nuclear spins, moments and abundances are from EasySpin's table, after Stone (IAEA INDC(NDS)-0658 and 0650).", "lab_check": "For nuclei other than transition-metal guests' own, the method passed its check against 73 measured couplings of 45 centres: HSE06's median error in a coupling's size was 7%, with 65 within 30%. DD-PBE0's was 7%, r²SCAN's 10% and PBEsol's 19%. HSE06's median error in 16 measured quadrupole couplings' sizes was 8%, and 58 of 71 centres had the point group of their source's model. Signs weren't checked, and many of the measured values were read from abstracts or from others' tables. Another 8 measured centres have no finished calculation.", "known_error": "In tests in HSE06 on a few centres, the largest coupling of the atom with the most spin changed by up to 7% in a cell twice as large (5 centres, in SiC, AlN, Si₃N₄ and HfO₂), by up to 3% with a higher cutoff and finer grids (9 centres), and by under 1% when relaxed further (10). In the first two of those tests, weaker couplings changed by up to 11% and 6%. All of those were at the Γ point. For five more centres in smaller cells of InGaZnO₄, In₂O₃ and ZnO, three of them at a mean-value point, the higher cutoff and finer grids changed none by over 4%. In narrower gaps the spin reaches further, and the errors are larger: for Se⁺ in Si, in PBEsol, 512 sites on a mesh changed the nearest Si's coupling by about 20%, and a weaker one by over a factor of two. Each PAW file was tested on a few small radicals or free ions, against all-electron X2C in PySCF in the same functional, with the coupling's operator by our own code. Each isotope below has VASP's error in a for the worst test with s-like spin, and for the worst with pure p or d spin, whose a comes from polarisation alone, where there was such a test. Those errors are percentages of the all-electron HSE06 value, and a positive one lies on the side away from zero. With p or d spin, much of r²SCAN's and PBEsol's difference from HSE06 in a is this error in the core's treatment, so b and the atoms' spins compare the functionals more fairly. The field gradients weren't tested in that way. Quadrupole couplings of B, Zn, Ga, Ge and In may be somewhat off. Searching 61 defects again, with three times the random moves, found a lower state at 7 of their 183 stable charges (4%).", "definitions": "Couplings are for H = S·A·I, with the state's whole spin S, and include the sign of the isotope's magnetic moment. The isotropic part a is the contact term. The axial part b is half of the dipolar principal value of largest size, so an axial tensor has a + 2b along its axis and a − b across it. At g = 2, 28.0 MHz splits a line by 1 mT. Vzz is the electric field gradient's principal value of largest size, and η is |Vxx − Vyy|/|Vzz|. In the methods other than HSE06, b and Vzz are from the principal values whose axes lie nearest to HSE06's. An atom's spin is the net spin, in electrons, of all the space that is nearer to it than to any other atom, so a vacancy's is shared among its neighbours. The parts by angular momentum are those within its PAW sphere, which misses much of a diffuse orbital and can take in some of a neighbour's. Places are in Å from the defect's middle. They and the axes are in the Cartesian frame of the primitive cell below. A small v is a vacancy.", "structure_in_HSE06": {"in_words": "One C lies between the sites, with 2 C at 1.44 to 1.48 Å and 1 Si at 1.72 Å. One O lies 0.85 Å from a 4-fold site of C, with 1 C at 1.46 Å and 2 Si at 1.67 to 1.74 Å. Those two atoms are 2.18 Å apart. Of the host's other atoms, these have drawn apart: Si–C from 1.90 to 2.90 Å and Si–C from 1.89 to 2.79 Å.", "atoms_as_element_x_y_z_spin": ["C 0.00 -0.29 1.05 0.52", "O 0.00 0.29 -1.05 0.00", "C 0.00 -0.79 2.40 0.07", "C 0.00 0.95 0.25 0.04", "Si 0.00 0.76 -2.65 0.00", "Si 0.00 -1.30 -0.35 0.01", "C 0.00 -1.05 -3.07 0.00", "Si 1.60 0.01 2.89 0.03", "Si -1.60 0.02 2.89 0.03"]}, "spin_on_all_atoms_by_element": {"HSE06": {"C": 0.78, "O": 0.01, "Si": 0.22}, "DD-PBE0": {"C": 0.77, "O": 0.01, "Si": 0.23}, "r²SCAN": {"C": 0.78, "O": 0.0, "Si": 0.22}, "PBEsol": {"C": 0.74, "O": 0.01, "Si": 0.26}, "PBEsol on the mesh": {"C": 0.74, "O": 0.01, "Si": 0.25}}, "isotopes": {"¹³C": {"I": "1/2", "γ/2π_MHz/T": 10.708, "natural_abundance_percent": 1.07, "tests_on_radicals": {"with s-like spin": {"all_electron_a_in_HSE06_MHz": 288, "VASP's_error_percent": {"HSE06": 1, "r²SCAN": 9, "PBEsol": 5}}, "with pure p spin": {"all_electron_a_in_HSE06_MHz": 83.2, "VASP's_error_percent": {"HSE06": 5, "r²SCAN": 40, "PBEsol": 19}}, "VASP's_error_in_b_in_HSE06_percent": 3}}, "¹⁷O": {"I": "5/2", "γ/2π_MHz/T": -5.774, "Q_barn": -0.0256, "natural_abundance_percent": 0.038, "tests_on_radicals": {"with s-like spin": {"all_electron_a_in_HSE06_MHz": -275, "VASP's_error_percent": {"HSE06": 3, "r²SCAN": 15, "PBEsol": 6}}, "with pure p spin": {"all_electron_a_in_HSE06_MHz": -58.8, "VASP's_error_percent": {"HSE06": 5, "r²SCAN": 69, "PBEsol": 19}}, "VASP's_error_in_b_in_HSE06_percent": 2}}, "²⁹Si": {"I": "1/2", "γ/2π_MHz/T": -8.465, "natural_abundance_percent": 4.6832, "tests_on_radicals": {"with s-like spin": {"all_electron_a_in_HSE06_MHz": -416, "VASP's_error_percent": {"HSE06": 1, "r²SCAN": -5, "PBEsol": 2}}, "with pure p spin": {"all_electron_a_in_HSE06_MHz": -145, "VASP's_error_percent": {"HSE06": 3, "r²SCAN": -15, "PBEsol": 8}}, "VASP's_error_in_b_in_HSE06_percent": -1}}}, "about_the_shells": "No symmetry was imposed on the runs. The approximate point group has those of the crystal's operations that keep the nearby atoms within 0.07 Å (0.2 Å in a flexible network, if its bonds match), and the main spins and their couplings within 15%, in HSE06 or on a mesh if one was run. Spins and tensors are averaged over it, since the supercell and its k-point often have less symmetry than the defect. Where they split like nuclei by more than that, the group found is too low. A shell is the nuclei of one element that lie about as far from the defect's middle and whose principal values match within about 5% of the largest, by symmetry or by chance. Its values are their mean, and its place, neighbours and axis are those of one of them. Only the defect's own atoms, those with the most spin and the most strongly coupled are given, and none that lies nearly as close to the defect's image in the next cell. The values are for one frozen structure, whose spin can be gathered on fewer atoms than ESR finds. A real centre that hops or tunnels between like distortions shows their average, and one on another of the host's sites may differ.", "approximate_point_group": "Cs", "shells": [{"nucleus": "¹³C", "count": 1, "role": "the defect's own and the one with the most spin in HSE06", "place_Å": "0.00 -0.29 1.05", "neighbours": "2 C at 1.44 to 1.48 Å and 1 Si at 1.72 Å", "spin_on_each_atom": {"HSE06": 0.518, "DD-PBE0": 0.494, "r²SCAN": 0.523, "PBEsol": 0.429, "PBEsol on the mesh": 0.429}, "spin_in_its_sphere_in_HSE06": {"s": 0.017, "p": 0.284}, "isotropic_a_MHz": {"HSE06": 56.1, "DD-PBE0": 47.4, "r²SCAN": 97.6, "PBEsol": 31.9, "PBEsol on the mesh": 31.9}, "core's_part_of_a_in_HSE06_MHz": -61.2, "axial_b_MHz": {"HSE06": 52.4, "DD-PBE0": 50.5, "r²SCAN": 55.4, "PBEsol": 43.5, "PBEsol on the mesh": 43.5}, "principal_values_in_HSE06_MHz": [161, 4.37, 3.04], "axis_of_b_in_HSE06": "1.00 0.00 0.00"}, {"nucleus": "¹⁷O", "count": 1, "role": "the defect's own", "place_Å": "0.00 0.29 -1.05", "from_the_nearest_atom_with_the_most_spin_Å": 2.18, "neighbours": "1 C at 1.46 Å and 2 Si at 1.67 to 1.74 Å", "spin_on_each_atom": {"HSE06": 0.005, "DD-PBE0": 0.005, "r²SCAN": 0.004, "PBEsol": 0.006, "PBEsol on the mesh": 0.006}, "spin_in_its_sphere_in_HSE06": {"p": -0.001}, "isotropic_a_MHz": {"HSE06": 2.4, "DD-PBE0": 2.21, "r²SCAN": 2.87, "PBEsol": 2.36, "PBEsol on the mesh": 2.26}, "core's_part_of_a_in_HSE06_MHz": -0.15, "axial_b_MHz": {"HSE06": -0.39, "DD-PBE0": -0.35, "r²SCAN": -0.36, "PBEsol": -0.26, "PBEsol on the mesh": -0.19}, "principal_values_in_HSE06_MHz": [2.84, 2.73, 1.62], "axis_of_b_in_HSE06": "0.00 -0.07 1.00", "quadrupole_coupling_eQVzz/h_MHz": {"HSE06": 7.27, "DD-PBE0": 7.19, "r²SCAN": 7.13, "PBEsol": 6.88, "PBEsol on the mesh": 6.94}, "η_in_HSE06": 0.81}, {"nucleus": "²⁹Si", "count": 2, "place_Å": "1.64 1.83 0.39", "from_the_nearest_atom_with_the_most_spin_Å": 2.76, "neighbours": "4 C at 1.86 to 1.88 Å", "spin_on_each_atom": {"HSE06": 0.037, "DD-PBE0": 0.038, "r²SCAN": 0.038, "PBEsol": 0.038, "PBEsol on the mesh": 0.038}, "spin_in_its_sphere_in_HSE06": {"s": 0.01, "p": 0.018, "d": 0.003}, "isotropic_a_MHz": {"HSE06": -92.9, "DD-PBE0": -93.0, "r²SCAN": -98.3, "PBEsol": -93.3, "PBEsol on the mesh": -87.9}, "axial_b_MHz": {"HSE06": -6.39, "DD-PBE0": -6.36, "r²SCAN": -6.39, "PBEsol": -6.14, "PBEsol on the mesh": -6.32}, "principal_values_in_HSE06_MHz": [-106, -86.8, -86.2], "axis_of_b_in_HSE06": "0.84 0.44 0.31"}, {"nucleus": "²⁹Si", "count": 2, "place_Å": "-1.60 0.02 2.89", "from_the_nearest_atom_with_the_most_spin_Å": 2.46, "neighbours": "4 C at 1.85 to 1.89 Å", "spin_on_each_atom": {"HSE06": 0.032, "DD-PBE0": 0.032, "r²SCAN": 0.03, "PBEsol": 0.033, "PBEsol on the mesh": 0.033}, "spin_in_its_sphere_in_HSE06": {"s": 0.004, "p": 0.009, "d": 0.008}, "isotropic_a_MHz": {"HSE06": -37.6, "DD-PBE0": -35.7, "r²SCAN": -39.5, "PBEsol": -31.0, "PBEsol on the mesh": -33.9}, "axial_b_MHz": {"HSE06": -4.14, "DD-PBE0": -4.07, "r²SCAN": -4.18, "PBEsol": -3.75, "PBEsol on the mesh": -3.67}, "principal_values_in_HSE06_MHz": [-45.9, -34.0, -32.9], "axis_of_b_in_HSE06": "0.71 -0.70 -0.05"}, {"nucleus": "²⁹Si", "count": 1, "place_Å": "0.00 -1.30 -0.35", "from_the_nearest_atom_with_the_most_spin_Å": 1.72, "neighbours": "3 C at 1.72 to 1.79 Å and 1 O at 1.74 Å", "spin_on_each_atom": {"HSE06": 0.014, "DD-PBE0": 0.015, "r²SCAN": 0.011, "PBEsol": 0.015, "PBEsol on the mesh": 0.015}, "spin_in_its_sphere_in_HSE06": {"s": -0.004, "p": -0.007, "d": 0.016}, "isotropic_a_MHz": {"HSE06": 35.1, "DD-PBE0": 31.5, "r²SCAN": 34.8, "PBEsol": 24.1, "PBEsol on the mesh": 24.2}, "axial_b_MHz": {"HSE06": 1.1, "DD-PBE0": 1.0, "r²SCAN": 1.16, "PBEsol": 0.81, "PBEsol on the mesh": 0.81}, "principal_values_in_HSE06_MHz": [37.3, 34.4, 33.6], "axis_of_b_in_HSE06": "0.00 0.03 1.00"}, {"nucleus": "¹³C", "count": 2, "place_Å": "-1.64 -1.98 -0.56", "from_the_nearest_atom_with_the_most_spin_Å": 2.85, "neighbours": "4 Si at 1.79 to 1.91 Å", "spin_on_each_atom": {"HSE06": 0.029, "DD-PBE0": 0.03, "r²SCAN": 0.031, "PBEsol": 0.031, "PBEsol on the mesh": 0.032}, "spin_in_its_sphere_in_HSE06": {"s": 0.004, "p": 0.015}, "isotropic_a_MHz": {"HSE06": 24.2, "DD-PBE0": 24.2, "r²SCAN": 26.2, "PBEsol": 25.0, "PBEsol on the mesh": 23.9}, "core's_part_of_a_in_HSE06_MHz": -2.71, "axial_b_MHz": {"HSE06": 3.14, "DD-PBE0": 3.15, "r²SCAN": 3.36, "PBEsol": 3.13, "PBEsol on the mesh": 3.35}, "principal_values_in_HSE06_MHz": [30.5, 21.3, 20.8], "axis_of_b_in_HSE06": "0.42 0.69 0.59"}, {"nucleus": "¹³C", "count": 1, "place_Å": "0.00 0.95 0.25", "from_the_nearest_atom_with_the_most_spin_Å": 1.48, "neighbours": "1 O at 1.46 Å, 1 C at 1.48 Å and 2 Si at 1.86 Å", "spin_on_each_atom": {"HSE06": 0.036, "DD-PBE0": 0.039, "r²SCAN": 0.031, "PBEsol": 0.047, "PBEsol on the mesh": 0.05}, "spin_in_its_sphere_in_HSE06": {"s": -0.003, "p": 0.004}, "isotropic_a_MHz": {"HSE06": -21.0, "DD-PBE0": -19.0, "r²SCAN": -18.3, "PBEsol": -14.4, "PBEsol on the mesh": -13.9}, "core's_part_of_a_in_HSE06_MHz": -1.79, "axial_b_MHz": {"HSE06": 4.05, "DD-PBE0": 4.2, "r²SCAN": 3.91, "PBEsol": 4.56, "PBEsol on the mesh": 4.92}, "principal_values_in_HSE06_MHz": [-26.2, -23.9, -12.9], "axis_of_b_in_HSE06": "1.00 0.00 0.00"}, {"nucleus": "¹³C", "count": 1, "place_Å": "0.00 -0.79 2.40", "from_the_nearest_atom_with_the_most_spin_Å": 1.44, "neighbours": "1 C at 1.44 Å and 3 Si at 1.85 to 1.92 Å", "spin_on_each_atom": {"HSE06": 0.069, "DD-PBE0": 0.071, "r²SCAN": 0.063, "PBEsol": 0.077, "PBEsol on the mesh": 0.074}, "spin_in_its_sphere_in_HSE06": {"s": -0.001, "p": 0.022}, "isotropic_a_MHz": {"HSE06": -11.9, "DD-PBE0": -11.2, "r²SCAN": -7.45, "PBEsol": -8.54, "PBEsol on the mesh": -9.11}, "core's_part_of_a_in_HSE06_MHz": -5.4, "axial_b_MHz": {"HSE06": 7.14, "DD-PBE0": 7.19, "r²SCAN": 6.83, "PBEsol": 7.17, "PBEsol on the mesh": 6.87}, "principal_values_in_HSE06_MHz": [-20.1, -17.9, 2.42], "axis_of_b_in_HSE06": "1.00 0.00 0.00"}], "agreement_between_methods": {"about": "Each is against HSE06. The overlap is 1 − Σ|s − s′|/Σ(|s| + |s′|) over all atoms, and is 1 where their spins are the same. The counts and the mean are over the shells above that have a principal value of 5 MHz or more in HSE06, and the mean is of the changes' sizes, in the principal value whose axis lies nearest to that of HSE06's largest.", "DD-PBE0": {"overlap_of_the_atoms'_spins": 0.98, "shells_with_the_same_sign_of_a": "7 of 7", "same_strongest_shell": true, "mean_change_in_the_largest_principal_value_percent": 5}, "r²SCAN": {"overlap_of_the_atoms'_spins": 0.98, "shells_with_the_same_sign_of_a": "7 of 7", "same_strongest_shell": true, "mean_change_in_the_largest_principal_value_percent": 12}, "PBEsol": {"overlap_of_the_atoms'_spins": 0.91, "shells_with_the_same_sign_of_a": "7 of 7", "same_strongest_shell": true, "mean_change_in_the_largest_principal_value_percent": 16}}, "host_crystal": {"space_group": "P6_3mc", "primitive_cell_Å": ["3.0779 0.0000 0.0000", "-1.5390 2.6655 0.0000", "0.0000 0.0000 10.0772"], "supercell_matrix": [[0, 4, 0], [2, -1, -1], [-5, -2, 0]], "nearest_image_Å": 12.3}, "run_times": ["a rough start in PBEsol or PBEsol+U, an HSE06 relaxation, and the couplings in HSE06 and then in the three other methods, and in PBEsol on a mesh, in VASP (162 atoms): 4,613 s on 16 vCPUs (AMD EPYC)."]}